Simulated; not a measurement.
{"formula": "Sr2Ca(BO3)2", "space_group": "R-3m", "property": "Bader charges", "method": {"name": "r²SCAN, with Bader's analysis of the density", "program": "our DFT code", "known_error": "In our tests on over 100 crystals, our DFT code's and VASP's mean charges of an element differed by 0.01 e in the median, and by about 0.3 e at most, in perchlorates, where our DFT code's match a calculation with all the electrons."}, "notes": ["A Bader charge is not an oxidation state: in a salt it's usually smaller, and in an alloy it also counts how the atoms share the space.", "Our own script averages the atoms' charges, and gives any maximum of the density on a bond between two like atoms of a non-metal or metalloid to those atoms.", "The remaining notes are on the crystal's structure and ground state.", "The gap in r²SCAN is typically 20 to 30% too narrow, by our tests."], "caution": "The crystal's structure or ground state is in some doubt; see the notes after the results.", "structure": {"cell": {"a": 5.293, "c": 17.506}, "sites": [["Sr", "6c", 0, 0, 0.2103], ["Ca", "3a", 0, 0, 0], ["B", "6c", 0, 0, 0.4224], ["O", "18h", 0.1504, 0.8496, 0.5773]], "relaxed_in": "r²SCAN", "starting_structure": "a calculated one from the Open Quantum Materials Database"}, "values": {"mean_charges_e": {"Sr": 1.64, "Ca": 1.6, "B": 2.4, "O": -1.61}, "mean_basin_volumes_Å3": {"Sr": 17.1, "Ca": 11.4, "B": 1.6, "O": 15.5}}, "ground_state": {"method": "r²SCAN", "program": "our DFT code", "energy_above_hull_meV_per_atom": 30, "magnetic_order": "none"}, "notes_on_the_results": {"notes": ["The remaining notes are on the crystal's structure and ground state.", "Another structure of this formula, one from OQMD in space group C2/m, lies 27 meV per atom below the crystal."]}, "run_times": {"this_property": ["Our DFT code, r²SCAN single point with Bader charges (11 atoms, 245 k-points): 8 s on 4 vCPUs (AMD EPYC)."]}}